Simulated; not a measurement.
{"material": "amorphous InGaZnO₄", "defect": "Re in place of Ga", "method": "These results are calculated by density functional theory, in the hybrid HSE06 unless a key names another functional. The film is modelled by 6 periodic cells, with no surface, which were chosen from 8 for a low energy and a wide gap. First the learned potential PET-MAD-S 1.6 quenched them from the melt at about 60 K/ps, with springs to keep hot anions from pairing. r²SCAN then aged each by keeping whichever of over 100 local disturbances lowered it, and r²SCAN+rVV10 relaxed it to zero stress. Plain r²SCAN then relaxed its atoms once more. Each site is a random Ga atom of a cell. The film only relaxes about the defect, and isn't melted or annealed with it, so an impurity that was there during growth may be bonded otherwise. Our plane-wave PAW DFT code relaxed each charge at fixed volume and spin, first in r²SCAN (500 eV) from distorted starts and from the neighbouring charges' structures, and then in HSE06 (450 eV) from the best of those, at the k-point (¼, ¼, ¼), with Γ too for the band edges. Spin–orbit coupling and zero-point motion are left out. Charged cells have Kumagai and Oba's correction, and vertical levels that of Gake et al., both in our own code, with the film's dielectric constants from perturbation theory in r²SCAN, at Γ in one to three of its cells.", "known_error": "In our tests, mostly on vacancies, H and main-group guests in oxides and nitrides, a site's thermodynamic level in HSE06 moved by 0.05 eV in VASP at the same structures (root mean square), by 0.2 in a cell four times as large, and by 0.2 with 60% more starts, which moved a mean of six sites by 0.1. Most hardly moved, and a few by 1 eV or more. Those starts moved HSE06's vertical levels by 0.4 eV, and formation energies in both HSE06 and r²SCAN by 0.2, apart from two sites in Si₃N₄. Where we compared them, HSE06's gaps of such cells lay from about 1.5 eV under measured ones (SiO₂ and AlN) to about 1 over (Nb₂O₅), so whether a level near an edge is in a real film's gap isn't settled.", "check_against_measurements": "In HSE06, eleven vertical levels in amorphous oxides were 0.9 eV from measured absorption, photoemission and detrapping energies (root mean square), which misses our bar of 0.6, though an absorption also has the attraction that these leave out. The error in a change was 1.2 eV, against 2.1 for predicting none. HSE06's thermodynamic levels in two silicate glasses failed against redox potentials in melts: under 80% of pairs were in order, and changes were worse than predicting none. A melt compensates each charge and these cells don't, and the errors follow the defect's charge, by about 1 eV for each unit.", "definitions": "A level is the Fermi level at which two relaxed charges are equal in energy, whatever barrier lies between them. A vertical level keeps the atoms of its first charge, and has no attraction between electron and hole. Each method's edges are its own highest filled and lowest empty levels of the same cell with nothing added. They can be tail states, and they and the film's own traps can lie on the miscoordinated atoms that a fast quench leaves. U is the level at which a charge gains an electron less that at which it loses one. It is given only at sites where every carrier is on or beside the defect, and the spin on the Re changes in both steps with no bond between anions made or broken, so its mean needn't be the difference of the mean levels. A carrier counts as spread if under about half of it lies in a sphere of 15 atoms' volume. So small a cell can't hold a shallow, hydrogen-like state. A state with no unpaired electron is spin-restricted. Each method has its own state of each charge, which is the lowest that it found, except that one with a spread carrier has to be 0.7 eV lower to count, and one with a carrier trapped elsewhere 0.5 eV. Charges that weren't tried can be lower, as the film itself can trap further carriers. A bond is any contact within 0.45 Å of the covalent radii's sum that no third atom bridges at over 80°. Formation energies have the Fermi level at the method's own valence edge, and exchange atoms with hcp Re and α-Ga. They leave out what the glass itself gained, where undoing the defect shows a gain. If the Re held all the change, its formal valence would be the charge plus 3. An atom's spin or share is that in its Voronoi cell.", "charges_tried": ["+3", "+2", "+1", "0", "−1"], "charges_left_out_as_too_large_for_the_cell": ["+4"], "site": "6 of 6", "place_angstrom": [10.78, 1.68, 2.45], "bonds_of_the_Ga_that_was_there_in_r2scan": "O at 1.89, O at 1.91, O at 1.92, O at 2.02, O at 2.05, O at 2.32 Å", "the_host_cells_atoms_by_number_of_bonds_in_r2scan": {"Ga": {"4": 10, "5": 4, "6": 1}, "In": {"5": 8, "6": 7}, "O": {"3": 29, "4": 31}, "Zn": {"3": 1, "4": 10, "5": 4}}, "structure_before_relaxing_made_from_the_r2scan_host": {"lattice_angstrom": [[10.852, 0.009, 0.116], [0.005, 11.096, 0.023], [0.115, 0.02, 10.898]], "positions_angstrom": {"Ga1": [1.98, 8.16, 0.97], "Ga2": [5.51, 4.21, 3.62], "Ga3": [3.16, 4.22, 8.77], "Ga4": [2.85, 0.72, 4.8], "Ga5": [7.01, 8.14, 6.9], "Ga6": [9.15, 3.21, 10.74], "Ga7": [-0.01, 5.17, 2.72], "Ga8": [3.76, 7.09, 9.47], "Ga9": [5.55, 5.18, 7.57], "Ga10": [4.86, 7.73, 2.02], "Ga11": [4.9, 6.99, 5.09], "Ga12": [1.64, 10.48, 9.37], "Ga13": [3.97, 1.52, 7.95], "Ga14": [0.06, 2.41, 5.04], "In15": [0.74, 5.44, 10.12], "In16": [9.33, 0.13, 10.84], "In17": [3.83, 9.48, 6.91], "In18": [6.89, 8.58, 10.39], "In19": [1.81, 6.89, 6.87], "In20": [9.7, 8.4, 8.48], "In21": [9.42, 7.43, 0.89], "In22": [0.25, 2.29, 8.01], "In23": [10.63, 9.72, 3.07], "In24": [7.03, 9.74, 2.78], "In25": [8.84, 0.07, 5.67], "In26": [7.78, 1.88, 2.81], "In27": [2.65, 11.22, 1.82], "In28": [6.36, 1.34, 10.68], "In29": [6.59, 5.05, 0.94], "O30": [7.24, 0.03, 4.24], "O31": [2.4, 2.44, 8.46], "O32": [6.36, 2.83, 1.26], "O33": [9.89, 6.07, 4.13], "O34": [5.69, 9.21, 1.35], "O35": [6.45, 10.56, 9.72], "O36": [4.61, 5.48, 9.2], "O37": [4.25, 0.77, 0.54], "O38": [7.52, 0.29, 1.38], "O39": [4.84, 8.38, 10.06], "O40": [3.23, 7.75, 5.34], "O41": [2.32, 6.85, 10.66], "O42": [8.4, 1.73, 9.76], "O43": [2.53, 4.11, 10.57], "O44": [-0.14, 0.96, 6.41], "O45": [4.26, 1.05, 6.19], "O46": [8.71, 8.5, 2.8], "O47": [10.74, 3.49, 9.83], "O48": [7.59, 7.55, 8.59], "O49": [2.96, 8.03, 8.11], "O50": [9.97, 6.67, 9.68], "O51": [7.92, 4.44, 10.33], "O52": [2.38, 10.36, 5.8], "O53": [7.41, 1.24, 6.77], "O54": [4.79, 6.08, 1.21], "O55": [9.07, 9.21, 10.45], "O56": [1.63, 5.49, 5.31], "O57": [1.62, 2.02, 1.53], "O58": [10.26, 9.62, 5.09], "O59": [10.41, 0.04, 1.59], "O60": [4.02, 0.57, 3.37], "O61": [1.85, 5.41, 2.53], "O62": [0.33, 8.14, 1.71], "O63": [2.05, 2.44, 4.96], "O64": [2.31, 9.88, 11.06], "O65": [9.35, 2.55, 1.52], "O66": [4.03, 3.65, 2.54], "O67": [5.84, 9.59, 6.77], "O68": [3.09, 8.12, 2.42], "O69": [3.36, 10.88, 8.65], "O70": [6.24, 2.58, 4.07], "O71": [5.53, 6.85, 6.8], "O72": [7.85, 7.39, 5.49], "O73": [10.42, 3.55, 6.54], "O74": [10.58, 7.14, 6.85], "O75": [5.79, 7.75, 3.66], "O76": [4.19, 3.95, 7.16], "O77": [1.3, 11.23, 3.43], "O78": [8.48, 9.68, 7.24], "O79": [10.24, 5.44, 1.14], "O80": [9.61, 1.44, 4.08], "O81": [7.25, 4.56, 7.67], "O82": [7.41, 6.98, 0.69], "O83": [0.5, 0.83, 9.68], "O84": [4.46, 5.23, 4.71], "O85": [0.61, 9.52, 8.22], "O86": [7.01, 5.08, 3.0], "O87": [1.76, 5.32, 8.25], "O88": [5.48, 2.07, 8.86], "O89": [0.21, 3.41, 3.37], "Zn90": [6.93, 10.81, 7.91], "Zn91": [4.45, 10.25, 10.31], "Zn92": [3.23, 5.01, 1.14], "Zn93": [7.74, 6.73, 3.68], "Zn94": [10.51, 5.32, 5.87], "Zn95": [1.59, 2.38, 10.54], "Zn96": [7.19, 2.69, 8.01], "Zn97": [9.67, 7.8, 5.23], "Zn98": [2.2, 3.36, 3.05], "Zn99": [2.99, 4.13, 5.66], "Zn100": [5.96, 1.13, 5.34], "Zn101": [0.63, 10.22, 6.4], "Zn102": [4.82, 1.91, 2.2], "Zn103": [8.26, 5.74, 8.96], "Zn104": [2.43, 6.71, 3.83], "Re105": [10.78, 1.68, 2.45]}}, "gap_in_hse06_ev": 2.77, "gap_in_r2scan_ev": 1.54, "levels": [{"charges": "+3/+2", "above_valence_edge_in_hse06_ev": 1.92, "below_conduction_edge_in_hse06_ev": 0.85, "above_valence_edge_in_r2scan_ev": 1.2}, {"charges": "+2/+1", "above_valence_edge_in_hse06_ev": 2.51, "below_conduction_edge_in_hse06_ev": 0.26, "above_valence_edge_in_r2scan_ev": 1.82}, {"charges": "+1/0", "above_valence_edge_in_hse06_ev": null, "below_conduction_edge_in_hse06_ev": null, "notes_on_hse06": ["Here there is no value, as a carrier is spread over the cell at charge 0."]}, {"charges": "0/−1", "above_valence_edge_in_hse06_ev": null, "below_conduction_edge_in_hse06_ev": null, "notes_on_hse06": ["Here there is no value, as a carrier is spread over the cell at charge 0 and −1."]}], "vertical_levels": [{"from_charge": "+3", "to_charge": "+2", "above_valence_edge_in_hse06_ev": 2.9, "below_conduction_edge_in_hse06_ev": -0.13, "notes_on_hse06": ["Here it lies within the conduction band."]}, {"from_charge": "+2", "to_charge": "+3", "above_valence_edge_in_hse06_ev": 0.71, "below_conduction_edge_in_hse06_ev": 2.06}, {"from_charge": "+1", "to_charge": "+2", "above_valence_edge_in_hse06_ev": 1.17, "below_conduction_edge_in_hse06_ev": 1.6}], "u_by_charge_in_hse06_ev": {"+2": 0.59}, "states_in_hse06": [{"charge": "+3", "unpaired_electrons": 1, "carriers": "on or beside the defect", "lowest_of_the_charges_tried_at_fermi_levels": "below 1.92 eV", "formation_energy_in_r2scan_ev": -2.38, "correction_included_in_hse06_ev": 1.35, "bonds_of_the_added_Re": "O at 1.71, O at 1.86, O at 1.92, O at 1.96, O at 2.01, O at 2.11 Å", "atoms_with_most_spin": [{"atom": "Re105", "spin": 0.69}, {"atom": "O77", "spin": 0.12, "from_the_added_atom_angstrom": 1.9, "bonds": "Re at 1.92, In at 2.25, In at 2.42 Å"}], "unpaired_electrons_tried_in_either_method": [1], "starts": {"HSE06": 1, "r²SCAN": 9}, "largest_force_ev_per_angstrom": 0.049, "relaxed_positions_of_atoms_that_moved_over_0.15_angstrom": {"Ga1": [1.81, 8.17, 0.82], "Ga3": [3.28, 4.28, 8.87], "Ga4": [3.15, 0.96, 4.97], "Ga10": [4.74, 7.88, 1.92], "Ga14": [0.18, 2.38, 5.14], "In16": [9.26, 0.11, 10.64], "In18": [6.89, 8.57, 10.16], "In21": [9.29, 7.35, 0.76], "In23": [10.4, 9.61, 2.94], "In26": [7.63, 1.88, 2.73], "In27": [3.16, 10.55, 2.08], "In29": [6.44, 5.17, 0.9], "O30": [7.4, 0.15, 4.2], "O31": [2.49, 2.4, 8.61], "O34": [5.16, 9.67, 1.72], "O36": [4.74, 5.55, 9.26], "O37": [3.91, 0.9, 0.51], "O39": [4.81, 8.34, 10.45], "O42": [8.31, 1.81, 9.87], "O43": [2.68, 4.08, 10.63], "O45": [4.47, 1.16, 6.26], "O46": [8.55, 8.55, 2.69], "O47": [10.58, 3.56, 9.75], "O49": [3.16, 7.99, 8.12], "O51": [7.91, 4.56, 10.47], "O52": [2.51, 10.48, 5.61], "O54": [4.68, 6.17, 1.3], "O57": [1.2, 2.24, 1.18], "O59": [10.14, 0.1, 1.58], "O60": [4.05, 0.72, 3.41], "O61": [1.77, 5.62, 2.6], "O62": [0.16, 8.17, 1.51], "O63": [2.14, 2.53, 5.11], "O66": [3.94, 3.76, 2.61], "O68": [2.89, 8.37, 2.34], "O72": [7.85, 7.59, 5.33], "O75": [5.66, 7.81, 3.59], "O76": [4.3, 3.93, 7.31], "O77": [1.24, 11.33, 2.96], "O80": [9.86, 1.44, 4.02], "O82": [7.23, 7.16, 0.71], "O83": [0.28, 0.61, 9.51], "O85": [0.76, 9.34, 8.0], "O89": [0.36, 3.37, 3.34], "Zn91": [4.32, 10.22, 10.19], "Zn92": [3.12, 5.12, 1.21], "Zn93": [7.6, 6.84, 3.61], "Zn95": [2.71, 2.14, 10.63], "Zn96": [7.28, 2.67, 8.13], "Zn98": [2.28, 3.84, 3.52], "Zn99": [3.06, 4.27, 5.92], "Zn100": [6.18, 1.32, 5.41], "Zn101": [0.76, 10.24, 6.25], "Zn102": [4.59, 2.05, 2.12], "Zn104": [2.29, 6.88, 3.93], "Re105": [10.91, 1.59, 2.38]}}, {"charge": "+2", "unpaired_electrons": 2, "carriers": "on or beside the defect", "lowest_of_the_charges_tried_at_fermi_levels": "above 1.92 eV and below 2.51 eV", "formation_energy_in_r2scan_ev": -1.18, "correction_included_in_hse06_ev": 0.67, "bonds_of_the_added_Re": "O at 1.81, O at 1.86, O at 1.99, O at 2.02, O at 2.05, O at 2.14 Å", "atoms_with_most_spin": [{"atom": "Re105", "spin": 1.41}, {"atom": "O57", "spin": 0.15, "from_the_added_atom_angstrom": 1.8, "bonds": "Re at 1.81, Zn at 1.97, Zn at 2.21 Å"}], "other_minima": [{"uncorrected_energy_over_this_in_hse06_ev": 0.15, "unpaired_electrons": 0}], "unpaired_electrons_tried_in_either_method": [0, 2], "starts": {"HSE06": 2, "r²SCAN": 14}, "largest_force_ev_per_angstrom": 0.014, "relaxed_positions_of_atoms_that_moved_over_0.15_angstrom": {"Ga1": [1.83, 8.17, 0.82], "Ga4": [3.14, 0.95, 4.94], "Ga10": [4.74, 7.88, 1.92], "In16": [9.26, 0.12, 10.62], "In18": [6.9, 8.58, 10.16], "In21": [9.3, 7.38, 0.77], "In23": [10.5, 9.65, 2.94], "In27": [3.14, 10.57, 2.07], "In29": [6.46, 5.17, 0.9], "O30": [7.35, 0.13, 4.19], "O31": [2.49, 2.39, 8.62], "O34": [5.17, 9.66, 1.69], "O37": [3.97, 0.89, 0.46], "O39": [4.82, 8.34, 10.4], "O45": [4.45, 1.19, 6.24], "O46": [8.6, 8.58, 2.69], "O47": [10.58, 3.55, 9.75], "O49": [3.14, 7.97, 8.11], "O51": [7.91, 4.56, 10.44], "O52": [2.51, 10.48, 5.63], "O55": [9.02, 9.22, 10.31], "O57": [1.59, 2.22, 1.54], "O59": [10.16, 0.11, 1.53], "O60": [4.1, 0.71, 3.41], "O62": [0.19, 8.17, 1.52], "O64": [2.29, 9.83, 10.9], "O68": [2.92, 8.35, 2.32], "O70": [6.35, 2.71, 4.09], "O72": [7.85, 7.57, 5.34], "O77": [1.26, 11.15, 2.95], "O80": [9.79, 1.39, 4.02], "O82": [7.25, 7.17, 0.71], "O83": [0.3, 0.63, 9.52], "O85": [0.75, 9.35, 8.0], "Zn91": [4.34, 10.23, 10.19], "Zn92": [3.13, 5.13, 1.18], "Zn93": [7.64, 6.84, 3.59], "Zn95": [2.66, 2.14, 10.71], "Zn98": [2.22, 3.54, 3.2], "Zn99": [3.04, 4.24, 5.76], "Zn100": [6.15, 1.3, 5.37], "Zn101": [0.75, 10.25, 6.25], "Zn102": [4.65, 2.02, 2.1], "Zn104": [2.32, 6.76, 3.93], "Re105": [10.91, 1.58, 2.39]}}, {"charge": "+1", "unpaired_electrons": 3, "carriers": "on or beside the defect", "lowest_of_the_charges_tried_at_fermi_levels": "above 2.51 eV", "formation_energy_in_r2scan_ev": 0.64, "correction_included_in_hse06_ev": 0.25, "bonds_of_the_added_Re": "O at 1.95, O at 1.97, O at 2.02, O at 2.03, O at 2.06, O at 2.09 Å", "atoms_with_most_spin": [{"atom": "Re105", "spin": 2.16}, {"atom": "O57", "spin": 0.14, "from_the_added_atom_angstrom": 2.0, "bonds": "Zn at 1.90, Re at 1.97, Zn at 2.25, In at 2.33 Å"}, {"atom": "O59", "spin": 0.14, "from_the_added_atom_angstrom": 2.0, "bonds": "Re at 1.95, In at 2.04, In at 2.07 Å"}, {"atom": "O65", "spin": 0.11, "from_the_added_atom_angstrom": 2.0, "bonds": "Ga at 1.84, Re at 2.03, In at 2.15 Å"}], "other_minima": [{"uncorrected_energy_over_this_in_hse06_ev": 0.25, "unpaired_electrons": 1}], "unpaired_electrons_tried_in_either_method": [1, 3], "starts": {"HSE06": 2, "r²SCAN": 14}, "largest_force_ev_per_angstrom": 0.031, "relaxed_positions_of_atoms_that_moved_over_0.15_angstrom": {"Ga1": [1.93, 8.24, 0.84], "Ga4": [3.06, 0.84, 4.91], "Ga10": [4.8, 7.89, 2.01], "In23": [10.58, 9.58, 3.0], "In27": [2.81, 10.92, 1.89], "O45": [4.36, 1.16, 6.24], "O52": [2.48, 10.39, 5.69], "O56": [1.6, 5.36, 5.49], "O57": [1.71, 1.84, 1.44], "O64": [2.21, 9.92, 10.9], "O68": [3.11, 8.69, 2.18], "O77": [1.17, 11.21, 3.27], "O85": [0.64, 9.48, 8.06], "Zn93": [7.58, 6.83, 3.63], "Zn100": [6.07, 1.24, 5.38], "Zn101": [0.7, 10.22, 6.25], "Zn102": [4.7, 1.96, 2.07], "Zn104": [2.38, 6.44, 4.04], "Re105": [10.87, 1.55, 2.51]}}, {"charge": "0", "unpaired_electrons": 2, "carriers": "some spread over the cell", "bonds_of_the_added_Re": "O at 1.95, O at 1.97, O at 2.02, O at 2.03, O at 2.06, O at 2.09 Å", "atoms_with_most_spin": [{"atom": "Re105", "spin": 2.13}, {"atom": "O57", "spin": 0.13, "from_the_added_atom_angstrom": 2.0, "bonds": "Zn at 1.90, Re at 1.97, Zn at 2.24, In at 2.33 Å"}, {"atom": "O59", "spin": 0.12, "from_the_added_atom_angstrom": 2.0, "bonds": "Re at 1.95, In at 2.05, In at 2.07 Å"}], "other_minima": [{"uncorrected_energy_over_this_in_hse06_ev": 0.05, "unpaired_electrons": 4}], "unpaired_electrons_tried_in_either_method": [0, 2, 4], "starts": {"HSE06": 4, "r²SCAN": 11}, "largest_force_ev_per_angstrom": 0.021, "relaxed_positions_of_atoms_that_moved_over_0.15_angstrom": {"Ga4": [3.06, 0.84, 4.92], "Ga10": [4.81, 7.88, 2.02], "In23": [10.6, 9.57, 3.0], "In27": [2.81, 10.91, 1.9], "O45": [4.36, 1.16, 6.25], "O52": [2.48, 10.4, 5.7], "O56": [1.6, 5.38, 5.48], "O57": [1.72, 1.84, 1.45], "O64": [2.22, 9.91, 10.9], "O68": [3.11, 8.67, 2.19], "O77": [1.18, 11.23, 3.29], "O85": [0.65, 9.47, 8.07], "Zn93": [7.59, 6.83, 3.63], "Zn100": [6.07, 1.24, 5.38], "Zn101": [0.7, 10.22, 6.25], "Zn102": [4.71, 1.96, 2.08], "Zn104": [2.37, 6.47, 4.04], "Re105": [10.87, 1.55, 2.52]}}, {"charge": "−1", "unpaired_electrons": 3, "carriers": "some spread over the cell", "bonds_of_the_added_Re": "O at 1.95, O at 1.98, O at 2.02, O at 2.03, O at 2.06, O at 2.09 Å", "atoms_with_most_spin": [{"atom": "Re105", "spin": 2.14}, {"atom": "O57", "spin": 0.13, "from_the_added_atom_angstrom": 2.0, "bonds": "Zn at 1.91, Re at 1.98, Zn at 2.24, In at 2.33 Å"}, {"atom": "O59", "spin": 0.13, "from_the_added_atom_angstrom": 2.0, "bonds": "Re at 1.95, In at 2.05, In at 2.07 Å"}, {"atom": "O65", "spin": 0.1, "from_the_added_atom_angstrom": 2.0, "bonds": "Ga at 1.84, Re at 2.03, In at 2.15 Å"}], "other_minima": [{"uncorrected_energy_over_this_in_hse06_ev": 0.24, "unpaired_electrons": 1}, {"uncorrected_energy_over_this_in_hse06_ev": 0.34, "unpaired_electrons": 1}, {"uncorrected_energy_over_this_in_hse06_ev": 0.36, "unpaired_electrons": 5}, {"uncorrected_energy_over_this_in_hse06_ev": 0.53, "unpaired_electrons": 5}], "unpaired_electrons_tried_in_either_method": [1, 3, 5], "starts": {"HSE06": 6, "r²SCAN": 15}, "largest_force_ev_per_angstrom": 0.017, "relaxed_positions_of_atoms_that_moved_over_0.15_angstrom": {"Ga4": [3.05, 0.85, 4.92], "Ga10": [4.81, 7.89, 2.02], "In23": [10.62, 9.56, 3.01], "In27": [2.81, 10.92, 1.91], "O45": [4.36, 1.17, 6.25], "O52": [2.48, 10.41, 5.7], "O54": [4.74, 6.21, 1.28], "O56": [1.59, 5.4, 5.47], "O57": [1.72, 1.85, 1.45], "O64": [2.23, 9.91, 10.91], "O68": [3.11, 8.67, 2.21], "O77": [1.18, 11.25, 3.32], "O85": [0.66, 9.46, 8.06], "Zn93": [7.6, 6.83, 3.62], "Zn100": [6.07, 1.24, 5.39], "Zn101": [0.7, 10.22, 6.25], "Zn102": [4.71, 1.96, 2.08], "Zn104": [2.34, 6.52, 4.03], "Re105": [10.87, 1.56, 2.52]}}]}